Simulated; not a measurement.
{"formula": "BaPd2Al9", "space_group": "P6/mmm", "property": "optical response and colour of a metal", "method": {"name": "r²SCAN", "program": "dft", "known_error": "In our tests on 21 metals, its reflectance near 633 nm missed the measured one by 4 percentage points in the median, but by 19 to 28 in copper, TiN and AuAl₂, and in an earlier test by 38 in VN."}, "notes": ["The spectrum is that of independent particles, without local fields or spin–orbit coupling. The free electrons' damping isn't calculated, but taken as 0.1 eV. The transitions between bands are smeared by 0.1 eV, and their lifetimes, which would smooth peaks and dips, are left out.", "A reflectance is a flat surface's at normal incidence, and the colour is that of its mirror reflection in daylight. They and ε are means over polarisations. The film is free-standing and has that mean ε, and the sunlight is AM1.5G. The sphere is far smaller than the wavelength, and a value for a range is a mean over photon energy.", "The lowest plasmon is taken as the first energy at which ε₁ rises through zero with an ε₂ under 2, or under 5 if that zero is sharp. The strongest peak of energy loss can lie far higher. Over 8 eV ε₁ often grazes zero, so the plasmon can be many eV wide, and another zero could have counted. Its energy hasn't been tested against measurement."], "values": {"unscreened_plasma_energy_of_free_electrons_eV": 3.95, "least_unscreened_plasma_energy_over_polarisations_eV": 3.75, "polarisation_of_plasmon_and_onset": "along c", "lowest_plasmon_eV": 13.5, "interband_onset_eV": null, "reflectance_percent": {"450 nm": 66, "550 nm": 64, "633 nm": 66, "650 nm": 65}, "permittivity_at_633_nm": {"ε1": -3.4, "ε2": 42}, "interband_ε2": {"0.5 eV": 52, "0.75 eV": 35, "1 eV": 24, "1.25 eV": 26, "1.5 eV": 34, "2 eV": 40, "3 eV": 17, "5 eV": 4.7}, "plasmonic_quality_−ε1/ε2_at_633_nm": 0.08, "colour_CIELAB": {"L*": 85, "a*": 0, "b*": -1, "C*": 1}, "sunlight_absorbed_by_an_opaque_piece_percent": 37, "daylight_through_a_10_nm_film_percent": 12, "width_of_hyperbolic_range_eV": 0.0, "absorption_of_a_small_sphere_in_water_um2_per_um3": {"400 to 700 nm": 9.8, "700 to 1350 nm": 3.8}, "mean_interband_ε2_from_800_to_2500_nm": 31}, "structure": {"cell": {"a": 8.137, "c": 4.071}, "sites": [["Ba", "1a", 0, 0, 0], ["Pd", "2c", "1/3", "2/3", 0], ["Al", "3f", 0.5, 0, 0], ["Al", "6m", 0.2098, 0.4196, 0.5]], "relaxed_in": "r²SCAN", "starting_structure": "a calculated one from the Alexandria database"}, "ground_state": {"method": "r²SCAN", "program": "dft", "energy_above_hull_meV_per_atom": 52, "magnetic_order": "none"}, "notes_on_the_results": {"notes": ["The free electrons' plasma energy is 3.95 eV (3.8 across c and 4.3 along c). The plasmon is given for light polarised along c, where the crystal conducts best. That polarisation's ε₁ first rises through zero at 0.97 eV, but with an ε₂ of 21 that is too damped to count as a plasmon. The lowest zero that is sharp, or has little loss, is the plasmon at 13.50 eV.", "Up to 8 eV, the mean ε₂ of the transitions between bands has a local peak of 42 at 1.8 eV. For light polarised along c, the ε₂ of the transitions between bands is already over 1 at 0.3 eV, the lowest energy that is looked at, so no onset is given. A clear window, in which it stays under 1 just above the plasmon, is looked for only where the plasmon lies under 5 eV.", "At 633 nm, depending on the polarisation, it reflects 68% across c and 60% along c, a contrast of 8 points.", "The absorption of a small sphere of it in water has no strong, clear peak between 0.5 and 5 eV, but rises to 104 μm² per μm³ by 5 eV. The sphere's plasmon needs ε₁ near −3.5 and a small ε₂."]}, "run_times": {"this_property": ["r²SCAN single point with independent-particle optics (12 atoms, 297 k-points, 122 bands, k·p interpolation between the k-points): 78 s on 4 vCPUs (AMD EPYC)."]}}